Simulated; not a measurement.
{"formula": "Cs2BaCeF8", "space_group": "I-4m2", "property": "effective masses", "method": {"name": "r²SCAN without spin–orbit coupling or phonons, as the bare bands' conductivity masses, averaged over each edge's carriers at 300 K", "program": "The DFT code and BoltzTraP2 26.3.1"}, "notes": ["A carrier's mass is the harmonic mean over directions.", "The distance to the next band is the least at one k-point, among the states within 0.1 eV of the edge.", "Values are capped at 50 mₑ. A heavier mass is only rough, and the interpolation's noise can make it far too light.", "Coordinates of k are in the reciprocal axes of the conventional cell.", "The remaining notes are on the crystal's structure and ground state.", "The gap of a halide in r²SCAN is typically 25 to 35% too narrow, by our tests."], "caution": "Some of these results are doubtful; see the notes after them.", "values": {"electron_mass_mₑ": "over 50", "electron_masses_by_direction_mₑ": {"in the ab plane": "over 50", "along c": "over 50"}, "electron_density_of_states_mass_mₑ": "over 50", "conduction_bottom_at": "zone-boundary point k = (0, 0, 1)", "distance_to_the_next_conduction_band_eV": 0.0, "hole_mass_mₑ": 11, "hole_masses_by_direction_mₑ": {"in the ab plane": 7.8, "along c": 38}, "hole_density_of_states_mass_mₑ": 16, "effective_density_of_valence_states_at_300_K_per_cm3": 1.6e+21, "valence_top_at": "near k = (0.54, 0, 0)", "distance_to_the_next_valence_band_eV": 0.0}, "structure": {"cell": {"a": 6.463, "c": 11.63}, "sites": [["Cs", "2a", 0, 0, 0], ["Cs", "2c", 0, 0.5, 0.25], ["Ba", "2b", 0, 0, 0.5], ["Ce", "2d", 0, 0.5, 0.75], ["F", "16j", 0.1939, 0.2836, 0.6363]], "relaxed_in": "r²SCAN", "starting_structure": "a calculated one from the Alexandria database"}, "ground_state": {"method": "r²SCAN", "program": "dft", "energy_above_hull_meV_per_atom": 29, "magnetic_order": "none"}, "notes_on_the_results": {"notes": ["Electrons, whose edge lies at the zone-boundary point k = (0, 0, 1): 690 mₑ in the ab plane and 640 along c, with a harmonic mean of 670. Their density-of-states mass, with all bands and valleys, is 72 mₑ. At the edge's own wavevector, the next band lies 0.03 eV higher. Among the states within 0.1 eV of the edge, that vertical distance falls to zero.", "The conduction band may be cerium's 4f, which r²SCAN misplaces."], "on_the_method": {"known_error": "We have no test on bands as narrow as its electrons' and holes', whose masses depend strongly on the functional, and whose real carriers often hop as small polarons."}}, "run_times": {"this_property": ["r²SCAN single point with band energies, 3 runs (12 atoms, 36 k-points): from 12 s (bands at 1 k-point) to 23 s (bands at 19 k-points) on 4 vCPUs (Intel Xeon), summing to 50 s.", "r²SCAN single point with band energies, 3 runs (12 atoms, 36 k-points): from 18 s (bands at 180 k-points) to 52 s (bands at 320 k-points) on 16 vCPUs (Intel Xeon), summing to 2.0 min.", "BoltzTraP2, band interpolation and Boltzmann transport (12 atoms, 14 bands, 189 irreducible k-points): 7 s on 4 vCPUs (AMD EPYC).", "Together these used 36 vCPU-minutes."]}}